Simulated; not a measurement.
{"material": "amorphous SiO₂/largely crystalline HfO₂ with an oxide layer of 50% Ce and 50% W", "family": "dipole layers between amorphous silica and largely crystalline hafnia", "design": {"dopant": "Ce", "codopant": "W", "share": 50}, "added_cations_1e14_per_cm2": {"Ce": 3.63, "W": 3.63}, "method": "Learned potentials made this structure. NEP89 quenched the two films, and PET-MAD relaxed them, and then, with every mass set to 25 u, melted the middle of the stack at 5000 K, held it at 3200 K for 4.5 ps, cooled it to 1400 K in 9 ps and then to 100 K, and relaxed it. r²SCAN at 500 eV (PAW, Γ point, dipole correction) then relaxed it for up to 12 steps, towards 0.12 eV/Å. Atoms tagged 0 stayed where the potentials put them, and those tagged 2 moved as one body. The undoped stacks' and crystalline oxides' values were calculated beforehand in the DFT code, with the same PAW files. A threshold shift is the vacuum step of a blank, which is the same stack with a layer of HfO₂, less this stack's.", "check_against_measurements": "This method missed its check: for six elements, differences between mean shifts were 0.32 V off, where 0.25 was allowed and predicting no change gives 0.44. That supports a large change's direction, and not its size. The other quantities are unchecked. No measured shift was compared for Ce. No measured shift was compared for W.", "limits": "There is no silicon channel, gate metal or fixed charge, and the layer was put at the interface by hand. The potentials have no explicit long-range electrostatics. PET-MAD's energies favour large dipoles more than r²SCAN's do, so it probably exaggerates differences between layers. The slab's free faces can set its gap. The melt's height is fixed by an assumed volume for each oxide, which the added thickness mostly repeats.", "note": "This is one small glass. Its step scatters from glass to glass by 0.6 to 1.2 V, depending on the layer, so only the mean of many is a prediction. A state's shares are as the DFT code divides it among the atoms, and another division would give other shares.", "zero_of_the_shifts": "The blank only adds HfO₂ to HfO₂, which should shift nothing, yet its vacuum step lies 0.26 ± 0.05 V from that of the stack with no layer, for an unknown cause. So the zero of these shifts is unsure by about that much, and those from the blank were mostly more negative than the measured ones.", "threshold_shift_of_all_cells_V": {"mean": -0.465, "standard_error": 0.059, "cells": 124, "mean_from_the_stack_with_no_layer": -0.196}, "r2SCAN": {"vacuum_step_hafnia_less_silica_eV": -0.537, "slab_gap_eV": 0.966, "highest_filled_state_shares": {"O": 0.95, "Si": 0.0, "Hf": 0.05, "Ce": 0.0, "W": 0.0}, "lowest_empty_state_shares": {"O": 0.03, "Si": 0.0, "Hf": 0.0, "Ce": 0.97, "W": 0.0}, "threshold_shift_V": -0.608, "largest_force_left_eV_per_angstrom": 0.41, "dopants": {"Ce": {"effective_coordination_number": 5.17, "oxygen_bond_angstrom": 2.251, "share_of_its_oxygens_on_Si": 0.4, "share_of_its_oxygens_on_Hf": 0.35}, "W": {"effective_coordination_number": 4.15, "oxygen_bond_angstrom": 1.803, "share_of_its_oxygens_on_Si": 0.19, "share_of_its_oxygens_on_Hf": 0.31}}, "Si_O_Si_bridges": 43, "oxygens_on_one_Si": 10, "O_O_bonds": 0}, "structure_from_the_learned_potentials": {"cell_angstrom": [10.5, 10.5, 30.0], "elements": "O O O O O O O O O Si O O Si Si O Si Si Si O O O O O O O Si O O O O O Si O O O O O O O O O O Si Si Si O Si O O O Si O O O Si Si O O Si Si Si O Si O Si Si O O Si O Si Si O Hf O O Hf Hf Hf O O Hf Hf O O O O Hf O O O O Hf Hf Hf Hf Hf O O O O Hf Hf O O O Hf O Hf O O O Hf Hf O O Hf O O Hf O Hf O O O Hf Hf O O O O O O Hf O O O O O O O O O O O O O O O Ce O W O O O O O O O O O O Ce W O O W Ce O W O Ce", "tags": "0110111011010100010100100010011100100001110011011111110100010000010011112111221212211112112211111122211222221222112122222212122111112212221211111111111111111111111111111111", "positions_angstrom": [[2.528, 2.356, 7.717], [2.824, 7.619, 10.833], [9.668, 0.78, 10.364], [9.384, 2.866, 5.444], [9.741, 0.951, 13.583], [8.927, 3.083, 15.043], [6.535, 2.234, 10.554], [5.701, 1.542, 8.102], [3.975, 2.623, 10.017], [2.873, 6.627, 9.569], [9.777, 0.232, 5.714], [2.553, 5.058, 10.123], [1.121, 2.605, 8.491], [6.787, 3.302, 11.761], [4.651, 5.591, 5.174], [5.046, 5.304, 8.329], [5.757, 1.38, 6.489], [9.028, 9.967, 9.685], [10.267, 6.33, 7.53], [5.401, 3.563, 12.533], [6.161, 8.542, 7.832], [0.676, 4.146, 8.334], [6.961, 7.72, 14.941], [8.3, 8.687, 6.162], [2.06, 7.514, 8.315], [2.782, 2.344, 6.098], [2.408, 10.175, 10.766], [6.246, 7.569, 5.389], [6.214, 5.723, 7.297], [10.294, 8.723, 13.154], [7.427, 9.765, 9.781], [9.174, 8.239, 12.074], [2.756, 3.814, 5.41], [6.211, 10.37, 6.015], [2.839, 3.315, 12.25], [10.495, 1.789, 7.65], [9.468, 9.701, 8.168], [2.093, 6.323, 6.005], [4.251, 1.66, 5.876], [4.936, 9.045, 10.087], [1.441, 2.555, 10.113], [4.1, 9.339, 12.505], [6.706, 8.83, 6.335], [8.045, 3.649, 6.031], [3.58, 9.067, 10.994], [4.305, 1.33, 13.414], [3.29, 5.213, 5.993], [8.855, 6.672, 11.91], [7.861, 2.648, 12.744], [7.051, 7.165, 9.996], [2.735, 3.484, 10.623], [5.749, 4.071, 9.031], [5.153, 7.158, 16.699], [1.725, 3.137, 19.147], [1.117, 7.121, 7.044], [4.11, 2.926, 13.224], [1.428, 1.684, 5.45], [7.371, 4.934, 5.202], [9.78, 4.975, 8.296], [8.463, 1.871, 14.007], [6.162, 5.963, 5.691], [6.855, 2.518, 6.054], [9.676, 9.382, 6.598], [8.59, 4.231, 7.47], [10.389, 1.69, 6.018], [6.358, 8.58, 9.449], [3.717, 4.89, 7.523], [0.492, 8.458, 6.352], [3.573, 10.392, 13.595], [9.152, 5.416, 9.695], [5.463, 2.525, 9.379], [8.019, 6.024, 10.679], [3.52, 9.107, 24.826], [3.411, 4.336, 19.516], [8.835, 8.474, 19.195], [9.631, 6.13, 18.962], [1.771, 2.706, 24.395], [1.771, 7.955, 24.393], [0.052, 4.312, 19.464], [7.022, 6.666, 24.762], [7.535, 0.799, 14.782], [3.52, 5.291, 23.295], [5.271, 7.954, 24.394], [4.473, 6.514, 9.219], [6.218, 3.584, 16.85], [3.479, 2.841, 20.964], [7.151, 5.562, 20.848], [0.024, 0.042, 23.294], [0.031, 5.512, 21.184], [10.467, 2.817, 20.902], [0.018, 3.857, 24.819], [5.27, 9.422, 23.006], [1.754, 1.712, 20.672], [5.191, 1.7, 20.654], [5.328, 6.937, 20.684], [10.473, 9.658, 19.514], [6.752, 4.293, 19.095], [7.084, 8.114, 20.977], [0.022, 6.668, 24.762], [3.522, 1.417, 24.768], [1.771, 4.171, 23.004], [7.043, 9.576, 19.522], [3.641, 9.487, 19.46], [8.773, 9.426, 23.002], [1.773, 1.444, 22.814], [8.774, 6.696, 22.808], [8.771, 2.704, 24.388], [0.022, 9.109, 24.819], [8.655, 1.876, 20.655], [7.018, 3.855, 24.815], [5.268, 1.443, 22.808], [7.022, 1.416, 24.759], [8.841, 7.003, 20.676], [1.736, 6.978, 20.746], [5.271, 6.694, 22.81], [7.878, 9.02, 12.673], [5.269, 2.705, 24.389], [8.77, 4.174, 23.0], [8.776, 1.446, 22.806], [0.02, 5.29, 23.293], [1.773, 6.693, 22.81], [7.021, 0.039, 23.293], [1.824, 0.372, 19.058], [3.521, 3.858, 24.821], [6.864, 2.882, 20.699], [7.02, 5.291, 23.293], [3.521, 0.04, 23.299], [3.504, 8.039, 20.889], [5.349, 8.342, 19.237], [3.456, 4.465, 17.31], [3.436, 5.544, 21.187], [3.472, 0.294, 21.121], [1.774, 9.419, 23.002], [8.772, 7.958, 24.39], [7.009, 0.367, 21.166], [3.521, 6.666, 24.765], [0.021, 1.416, 24.765], [5.268, 4.172, 22.999], [9.033, 7.495, 16.296], [7.021, 9.107, 24.819], [8.706, 3.473, 19.116], [0.123, 0.324, 21.149], [1.576, 8.288, 19.143], [0.015, 8.149, 21.057], [0.313, 9.449, 17.21], [7.268, 5.935, 17.75], [1.242, 3.635, 14.702], [1.985, 0.193, 13.677], [4.111, 3.558, 14.736], [0.41, 7.095, 17.49], [3.827, 1.652, 16.764], [0.052, 3.338, 15.888], [2.198, 7.231, 16.096], [1.76, 5.696, 19.145], [7.221, 4.769, 11.272], [3.393, 9.276, 17.434], [5.102, 5.558, 19.256], [0.109, 4.649, 17.113], [4.092, 7.043, 14.2], [7.088, 9.075, 17.365], [9.737, 8.802, 10.641], [0.457, 1.828, 16.699], [2.013, 0.139, 16.721], [4.499, 3.28, 16.536], [3.872, 9.661, 15.038], [5.026, 3.054, 18.972], [3.835, 7.84, 15.678], [0.641, 0.24, 11.908], [5.278, 0.305, 19.224], [7.182, 7.418, 16.709], [8.763, 0.486, 19.235], [8.55, 9.41, 14.629]]}, "structure_after_r2SCAN": {"cell_angstrom": [10.5, 10.5, 30.0], "elements": "O O O O O O O O O Si O O Si Si O Si Si Si O O O O O O O Si O O O O O Si O O O O O O O O O O Si Si Si O Si O O O Si O O O Si Si O O Si Si Si O Si O Si Si O O Si O Si Si O Hf O O Hf Hf Hf O O Hf Hf O O O O Hf O O O O Hf Hf Hf Hf Hf O O O O Hf Hf O O O Hf O Hf O O O Hf Hf O O Hf O O Hf O Hf O O O Hf Hf O O O O O O Hf O O O O O O O O O O O O O O O Ce O W O O O O O O O O O O Ce W O O W Ce O W O Ce", "tags": "0110111011010100010100100010011100100001110011011111110100010000010011112111221212211112112211111122211222221222112122222212122111112212221211111111111111111111111111111111", "positions_angstrom": [[2.528, 2.356, 7.717], [2.831, 7.649, 10.822], [9.653, 0.818, 10.328], [9.384, 2.866, 5.444], [9.779, 1.088, 13.549], [8.925, 3.257, 14.944], [6.513, 2.264, 10.569], [5.701, 1.542, 8.102], [3.967, 2.634, 10.011], [2.878, 6.639, 9.571], [9.777, 0.232, 5.714], [2.546, 5.078, 10.116], [1.121, 2.605, 8.491], [6.794, 3.375, 11.733], [4.651, 5.591, 5.174], [5.046, 5.304, 8.329], [5.757, 1.38, 6.489], [9.011, 9.995, 9.672], [10.267, 6.33, 7.53], [5.464, 3.622, 12.599], [6.161, 8.542, 7.832], [0.676, 4.146, 8.334], [6.664, 8.128, 14.88], [8.3, 8.687, 6.162], [2.06, 7.514, 8.315], [2.782, 2.344, 6.098], [2.362, 10.2, 10.702], [6.246, 7.569, 5.389], [6.214, 5.723, 7.297], [10.276, 8.787, 13.157], [7.41, 9.818, 9.758], [9.17, 8.287, 12.077], [2.756, 3.814, 5.41], [6.211, 10.37, 6.015], [2.882, 3.38, 12.244], [10.495, 1.789, 7.65], [9.468, 9.701, 8.168], [2.093, 6.323, 6.005], [4.251, 1.66, 5.876], [4.913, 9.081, 10.041], [1.445, 2.57, 10.113], [4.082, 9.439, 12.436], [6.706, 8.83, 6.335], [8.045, 3.649, 6.031], [3.553, 9.115, 10.942], [4.341, 1.41, 13.384], [3.29, 5.213, 5.993], [8.845, 6.722, 11.901], [7.981, 2.783, 12.619], [7.063, 7.224, 9.979], [2.735, 3.507, 10.624], [5.745, 4.062, 9.006], [4.901, 7.269, 16.583], [1.398, 3.4, 19.042], [1.117, 7.121, 7.044], [4.136, 3.014, 13.247], [1.428, 1.684, 5.45], [7.371, 4.934, 5.202], [9.78, 4.975, 8.296], [8.507, 2.026, 13.922], [6.162, 5.963, 5.691], [6.855, 2.518, 6.054], [9.676, 9.382, 6.598], [8.59, 4.231, 7.47], [10.389, 1.69, 6.018], [6.351, 8.62, 9.442], [3.717, 4.89, 7.523], [0.492, 8.458, 6.352], [3.57, 10.504, 13.519], [9.156, 5.444, 9.691], [5.454, 2.527, 9.379], [8.018, 6.076, 10.658], [3.204, 9.417, 24.704], [3.083, 4.616, 19.393], [8.522, 8.762, 19.073], [9.375, 6.436, 18.835], [1.455, 3.016, 24.273], [1.455, 8.265, 24.271], [-0.251, 4.587, 19.358], [6.707, 6.976, 24.64], [7.517, 0.993, 14.664], [3.204, 5.601, 23.173], [4.955, 8.264, 24.272], [4.479, 6.513, 9.225], [6.036, 3.873, 16.844], [3.176, 3.141, 20.836], [6.848, 5.871, 20.736], [-0.292, 0.352, 23.172], [-0.278, 5.814, 21.054], [10.155, 3.112, 20.801], [-0.297, 4.167, 24.697], [4.954, 9.732, 22.884], [1.444, 1.987, 20.551], [4.87, 1.981, 20.541], [5.027, 7.197, 20.568], [10.147, 9.948, 19.414], [6.454, 4.557, 18.946], [6.779, 8.417, 20.886], [-0.294, 6.977, 24.64], [3.206, 1.727, 24.646], [1.456, 4.481, 22.882], [6.74, 9.859, 19.443], [3.359, 9.771, 19.342], [8.457, 9.736, 22.88], [1.457, 1.754, 22.692], [8.458, 7.006, 22.686], [8.455, 3.014, 24.266], [-0.294, 9.419, 24.697], [8.34, 2.181, 20.543], [6.702, 4.165, 24.693], [4.952, 1.752, 22.686], [6.706, 1.726, 24.637], [8.521, 7.293, 20.562], [1.417, 7.261, 20.624], [4.955, 7.004, 22.688], [7.876, 9.102, 12.61], [4.953, 3.015, 24.267], [8.454, 4.484, 22.878], [8.46, 1.756, 22.684], [-0.296, 5.6, 23.171], [1.458, 7.003, 22.688], [6.705, 0.349, 23.171], [1.513, 0.615, 18.914], [3.205, 4.168, 24.699], [6.522, 3.182, 20.536], [6.704, 5.601, 23.171], [3.205, 0.35, 23.177], [3.172, 8.332, 20.736], [5.061, 8.596, 19.13], [3.135, 4.606, 17.162], [3.116, 5.847, 21.055], [3.155, 0.595, 20.987], [1.458, 9.729, 22.88], [8.456, 8.267, 24.268], [6.703, 0.685, 21.044], [3.205, 6.976, 24.643], [-0.295, 1.726, 24.643], [4.952, 4.482, 22.877], [8.697, 7.723, 16.189], [6.706, 9.417, 24.697], [8.411, 3.774, 19.008], [-0.188, 0.625, 21.019], [1.195, 8.54, 18.97], [-0.295, 8.457, 20.932], [-0.03, 9.729, 16.937], [7.001, 6.321, 17.789], [1.037, 4.408, 14.394], [1.983, 0.324, 13.581], [4.032, 3.612, 14.751], [0.128, 7.371, 17.383], [3.682, 1.742, 16.725], [0.053, 3.774, 15.642], [1.906, 7.519, 15.926], [1.473, 5.969, 19.014], [7.16, 4.845, 11.201], [3.127, 9.442, 17.33], [4.796, 5.783, 19.16], [-0.117, 4.952, 16.983], [3.817, 7.125, 14.071], [6.775, 9.382, 17.284], [9.73, 8.85, 10.637], [0.79, 2.294, 16.281], [1.787, 0.288, 16.549], [4.31, 3.406, 16.609], [3.811, 9.753, 14.957], [4.661, 3.274, 18.775], [3.597, 7.959, 15.528], [0.597, 0.255, 11.882], [4.98, 0.567, 19.124], [6.842, 7.725, 16.664], [8.468, 0.785, 19.127], [8.427, 9.548, 14.613]]}, "run_times": ["melt and quench of 2 cells with the learned potential PET-MAD, 64 runs (172 atoms): 3,196 to 5,453 s each on 4 vCPUs (AMD EPYC).", "r²SCAN relaxation, 128 runs (172 atoms): 432 to 8,788 s each on 16 vCPUs (AMD EPYC, Intel Xeon).", "HSE06 single point, 4 runs (172 atoms): 599 to 1,943 s each on 16 vCPUs (AMD EPYC, Intel Xeon)."]}